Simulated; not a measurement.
{"formula": "Y3Zn8In", "space_group": "R3m", "property": "optical response and colour of a metal", "method": {"name": "r²SCAN", "program": "dft", "known_error": "In our tests on 21 metals, its reflectance near 633 nm missed the measured one by 4 percentage points in the median, but by 19 to 28 in copper, TiN and AuAl₂, and in an earlier test by 38 in VN."}, "notes": ["The spectrum is that of independent particles, without local fields or spin–orbit coupling. The free electrons' damping isn't calculated, but taken as 0.1 eV. The transitions between bands are smeared by 0.1 eV, and their lifetimes, which would smooth peaks and dips, are left out.", "A reflectance is a flat surface's at normal incidence, and the colour is that of its mirror reflection in daylight. They and ε are means over polarisations. The film is free-standing and has that mean ε, and the sunlight is AM1.5G. The sphere is far smaller than the wavelength, and a value for a range is a mean over photon energy. The dip is the lowest clear local minimum from 390 to 750 nm, and its place is only rough.", "The lowest plasmon is taken as the first energy at which ε₁ rises through zero with an ε₂ under 2, or under 5 if that zero is sharp. The strongest peak of energy loss can lie far higher. Over 8 eV ε₁ often grazes zero, so the plasmon can be many eV wide, and another zero could have counted. Its energy hasn't been tested against measurement."], "structure": {"cell": {"a": 5.412, "c": 26.343}, "sites": [["Y", "3a", 0, 0, 0], ["Y", "3a", 0, 0, 0.1263], ["Y", "3a", 0, 0, 0.5085], ["Zn", "3a", 0, 0, 0.3179], ["Zn", "3a", 0, 0, 0.8141], ["Zn", "9b", 0.1637, 0.8363, 0.3999], ["Zn", "9b", 0.1656, 0.8344, 0.8978], ["In", "3a", 0, 0, 0.6318]], "relaxed_in": "r²SCAN", "starting_structure": "a calculated one from the Alexandria database"}, "values": {"unscreened_plasma_energy_of_free_electrons_eV": 3.55, "least_unscreened_plasma_energy_over_polarisations_eV": 2.56, "polarisation_of_plasmon_and_onset": "across c", "lowest_plasmon_eV": 12.97, "interband_onset_eV": null, "reflectance_percent": {"450 nm": 62, "550 nm": 70, "633 nm": 71, "650 nm": 71}, "permittivity_at_633_nm": {"ε1": -16, "ε2": 23}, "dip_in_reflectance": {"wavelength_nm": 400, "reflectance_percent": 49}, "interband_ε2": {"0.5 eV": 129, "0.75 eV": 69, "1 eV": 56, "1.25 eV": 41, "1.5 eV": 36, "2 eV": 22, "3 eV": 9.6, "5 eV": 7.0}, "plasmonic_quality_−ε1/ε2_at_633_nm": 0.72, "colour_CIELAB": {"L*": 87, "a*": -1, "b*": 7, "C*": 7}, "sunlight_absorbed_by_an_opaque_piece_percent": 30, "daylight_through_a_10_nm_film_percent": 22, "width_of_hyperbolic_range_eV": 0.0, "absorption_of_a_small_sphere_in_water_um2_per_um3": {"400 to 700 nm": 18, "700 to 1350 nm": 3.3}, "mean_interband_ε2_from_800_to_2500_nm": 59}, "ground_state": {"method": "r²SCAN", "program": "dft", "energy_above_hull_meV_per_atom": 130, "magnetic_order": "none"}, "notes_on_the_results": {"notes": ["The free electrons' plasma energy is 3.55 eV (4.0 across c and 2.6 along c). The plasmon is given for light polarised across c, where the crystal conducts best. With the transitions between bands, the lowest plasmon lies at 12.97 eV, where that polarisation's ε₁ rises through zero and ε₂, with the free electrons' part, is 0.44.", "Up to 8 eV, the mean ε₂ of the transitions between bands has a local peak of 12 at 3.3 eV. For light polarised across c, the ε₂ of the transitions between bands is already over 1 at 0.3 eV, the lowest energy that is looked at, so no onset is given. A clear window, in which it stays under 1 just above the plasmon, is looked for only where the plasmon lies under 5 eV.", "The absorption of a small sphere of it in water has no strong, clear peak between 0.5 and 5 eV, but rises to 74 μm² per μm³ by 5 eV. The sphere's plasmon needs ε₁ near −3.5 and a small ε₂."]}, "run_times": {"this_property": ["r²SCAN single point with independent-particle optics (12 atoms, 256 k-points, 155 bands, k·p interpolation between the k-points): 2.7 min on 4 vCPUs (Intel Xeon)."]}}